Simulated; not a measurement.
{"formula": "Fe3Ni", "space_group": "P4/mmm", "property": "electric field gradients and quadrupole couplings", "method": {"name": "r²SCAN", "program": "our DFT code", "known_error": "In our tests on 74 crystals, none a known magnet or with a U, 83 quadrupole couplings lay typically 10% from the measured ones, but small ones can be far off, and in four salts with nearly degenerate d orbitals Fe's Mössbauer splittings were mostly 1.6 to 3 times too large."}, "notes": ["The gradients are for atoms at rest. Vzz is the tensor's principal value of largest size. A coupling is the size of eQVzz/h, for the isotope's tabulated quadrupole moment Q (Stone, IAEA, INDC(NDS)-0833, 2021). A site's number counts its element's sites in the structure's order.", "The gradient at Ni is less sure than the known error says. In our repeats of gradients over 0.3 × 10²¹ V/m² that passed our other checks, our DFT code's and VASP's sizes differed by over a quarter at 17 of 48 sites of Ni and 12 of 44 of Ir, against 4% of all others.", "The gradients are those of the magnetic state, whose order, uneven filling of the orbitals or slight distortion can give a site a gradient or an asymmetry that the structure's symmetry forbids. Where it makes a site's atoms differ, the largest is given. An NQR line leaves out the hyperfine field of that order, which would split it.", "The remaining notes are on the crystal's structure and ground state.", "r²SCAN puts the magnetic metals Cr, Fe and Co too low in energy beside many of their compounds, so one that has been made can seem unstable, most of all where that element is among its competing phases.", "r²SCAN can give a metal moments that are too large, or that the real one lacks, and can choose the wrong order."], "caution": "Some of these results are doubtful; see the notes after them.", "structure": {"cell": {"a": 2.498, "c": 7.431}, "sites": [["Fe", "1a", 0, 0, 0], ["Fe", "2h", 0.5, 0.5, 0.2623], ["Ni", "1b", 0, 0, 0.5]], "relaxed_in": "r²SCAN", "starting_structure": "a calculated one from the Alexandria database"}, "values": {"sites": {"Fe1": {"Vzz_1e21_V_per_m2": 0.62, "asymmetry": 0.0}, "Fe2": {"Vzz_1e21_V_per_m2": 1.4, "asymmetry": 0.0}, "Ni": {"Vzz_1e21_V_per_m2": -0.01}}}, "ground_state": {"method": "r²SCAN", "program": "our DFT code", "energy_above_hull_meV_per_atom": 42, "magnetic_order": "ferromagnetic"}, "notes_on_the_results": {"notes": ["At Ni, a coarser mesh of k-points changes the gradient by 52%.", "By Löwdin's projections, Ni's d orbitals hold 8.81 electrons, and dxy + dx²−y² − (dxz + dyz)/2 − dz² is +0.02, with z along the axis of Vzz. These counts move charge from anions to cations, so they compare only between sites with like neighbours, and to about 0.03 electron. A positive imbalance makes Vzz more positive, but uneven p orbitals, which aren't counted, often outweigh it.", "At Fe1 and Fe2, a coarser mesh of k-points may change the gradient by up to a quarter, or by 0.04 × 10²¹ V/m² where it is small.", "At Ni the asymmetry comes out as 0.00, with Vzz along c, and 61Ni's coupling and highest NQR line as 0.055 and 0.028 MHz. Only Vzz is given as a value, and it shows only that the gradient is near zero, since in a metal so small a one may be mostly the k-mesh's noise.", "The remaining notes are on the crystal's structure and ground state.", "Another structure of this formula, one built by analogy with a form of Fe₃Co, in space group P4/mmm too but with its atoms arranged differently, lies 18 meV per atom below the crystal."]}, "run_times": {"this_property": ["Our DFT code, r²SCAN single point with electric field gradients, 2 runs (4 atoms, spin-polarised): 30 s (8,464 k-points) and 65 s (21,160 k-points) on 16 vCPUs (AMD EPYC).", "Our DFT code, r²SCAN single point (4 atoms, 4,332 k-points, spin-polarised): 2.0 min on 4 vCPUs (Intel Xeon).", "Together these used 33 vCPU-minutes."]}}